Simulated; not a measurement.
{"step": "Si3H8* → SiH3SiH2* + SiH3*", "face": "CoSi₂(111)", "about": "Part of a network of reactions for the thermal atomic layer deposition of CoSi2 on itself. The slab was cut from the crystal at rev-vdW-DF2's lattice (a = 5.349 Å), and is 10.7 Å thick, with its lowest 50% of atoms held and Si outermost. In rev-vdW-DF2 it had the lowest surface energy of 18 endings of 9 low-index faces that aren't polar, each in its smallest cell, at chemical potentials midway between those of the film's equilibria with its two neighbouring solids. In rev-vdW-DF2's tests of this slab with Cl, CO and an adatom, a finer k-mesh than the energies' moved an energy of adsorption by up to 0.02 eV (1.6%), a wider cell (where the site was the same) by 0.01 eV (1.2%), and more held layers by 0.09 eV (7.5%), where the percentages are of those energies' mean size.", "method": "Plane-wave PAW DFT in our DFT code. rev-vdW-DF2 made the structures and vibrations, from starts that learned potentials proposed, and r²SCAN+rVV10, optB88-vdW and RPBE are single points on those structures. optB88-vdW is close kin to rev-vdW-DF2, so their agreement shows little, and RPBE has no dispersion, so it binds large fragments too weakly. A star marks what is adsorbed. Each fragment is alone in its cell on a clean face, where a film that grows is crowded and rough. Energies are electronic, with no zero-point energy unless they say so. The slab is Co36Si72, with its lowest 54 atoms held, in a cell of 1.12 nm² by 30 Å, with a dipole correction. Its k-mesh is 2×2 shifted for structures and 3×3 shifted for energies, which are extrapolated from a Gaussian smearing of 0.2 eV. Each energy had a search for lower electronic states. rev-vdW-DF2's also tested for a magnet, and the other methods have spin only where it found one. Wavenumbers are with the slab held still, so by the reduced mass the stretch of a bond to one of its atoms is too low, by up to about half where that atom is much the lighter. Reactants and products are each at their lowest found, and apart, from runs that aren't among those timed here. For a metal complex that any cycle doses, a whole silane, H2, O2, O3 and N2O, that is only among the forms in which it lands from the gas. Free molecules and solids were relaxed in rev-vdW-DF2 too, in cells and meshes of their own, and each method has one cutoff for them and the slab. Atoms count as bonded within 1.22 times the sum of their covalent radii plus 0.1 Å, and hollows of different stacking aren't told apart.", "search": "The learned potential PET-MAD began 18 scans and 40 guesses with the bonds half made, and refined the lowest, which it also tried at 24 other places. Another learned potential climbed from 32 copies of the lowest tops. DFT tried 2 of the lowest paths, and a lower one may exist. Moves between sites and conformers are taken to be faster than the step. One calculator jumped between all these structures, which is the likely cause of any warning on its trajectory's energy.", "known_errors": ["Against 15 barriers of small molecules on Ru, Rh, Ir and NiAl, derived from measurements (three are those of functionals that match molecular beams, one of them RPBE), the mean absolute error was 0.41 eV (46% of the mean size) in rev-vdW-DF2, 0.50 (55%) in r²SCAN+rVV10, 0.35 (39%) in optB88-vdW and 0.16 (18%) in RPBE. On average rev-vdW-DF2 put the 7 from the gas 0.56 eV (77%) too low, the 5 splittings on the surface 0.29 eV (31%) too low and the 3 recombinations 0.28 eV (22%) too high. In rev-vdW-DF2, 29 differences between them of over 0.2 eV (0.87 on average) were 58% off, and 86% had the right sign. So rev-vdW-DF2 missed our pass mark (0.2 eV and 25%, with differences under 50% off and 85% right in sign). RPBE met it. Trends between faces are barely tested. No measured case had a halogen, a precursor or a large ligand, or was on Mo or a silicide.", "A random 162 steps were searched again on PET-MAD alone, about three times as hard and from another seed. In rev-vdW-DF2 its top was over 0.1 eV lower (about 14% of a typical barrier) in 24, and that much higher in 11. Only 10 of the lower ones were converged saddles that lead to the products, and those were at most 0.5 eV lower.", "As a test of the program alone, VASP made r²SCAN+rVV10 single points on the same structures for 1099 steps of smaller fragments without spin. Its barriers differed from our DFT code's by a mean 0.004 eV (0.6% of their mean size), and by at most 0.03."], "outcome": "The top is a saddle that was converged on DFT's forces, with a negative curvature along its mode. DFT relaxations from its two sides gave the structures before and after it. Those could stop at 0.05 eV/Å, so either may be a shelf and no true minimum.", "top_above_the_reactants_eV": {"rev-vdW-DF2": 0.76, "r²SCAN+rVV10": 0.73, "optB88-vdW": 0.88, "RPBE": 0.97, "range": "0.24 eV, 29% of their mean size (0.15 eV without RPBE)"}, "top_above_the_free_molecule_eV": {"rev-vdW-DF2": 0.24, "r²SCAN+rVV10": 0.24, "optB88-vdW": 0.26, "RPBE": 1.26, "range": "1.02 eV, 204% of their mean size (0.02 eV without RPBE)", "signs": "agree"}, "reaction_energy_eV": {"rev-vdW-DF2": -1.83, "r²SCAN+rVV10": -2.43, "optB88-vdW": -1.42, "RPBE": -1.48, "range": "1.01 eV, 56% of their mean size (1.01 eV without RPBE)", "signs": "agree"}, "rates": {"about": "By transition-state theory, at kT/h over the highest in free energy of the top and the two sides, with no tunnelling, diffusion or count of equivalent paths. Where two fragments meet, a constant is per site, and is to be multiplied by both coverages. The adsorbate's atoms vibrate harmonically on a rigid slab, with imaginary modes and those under 50 cm⁻¹ raised to that, which understates the entropy of what is loosely bound.", "°C": [200, 300, 400], "forward": {"rev-vdW-DF2_zero_point_change_to_the_top_eV": -0.03, "rev-vdW-DF2_prefactor_over_the_top_at_300_°C_per_s": "6.6e+11", "log10_rate_constant_per_s": {"rev-vdW-DF2": [4.1, 5.4, 6.4], "r²SCAN+rVV10": [4.3, 5.6, 6.6], "optB88-vdW": [2.7, 4.3, 5.4], "RPBE": [1.8, 3.5, 4.8], "range": [2.5, 2.1, 1.8], "range_without_RPBE": [1.6, 1.3, 1.2]}}, "backward": {"rev-vdW-DF2_zero_point_change_to_the_top_eV": 0.02, "rev-vdW-DF2_prefactor_over_the_top_at_300_°C_per_s": "5.2e+13", "log10_rate_constant_per_s": {"rev-vdW-DF2": [-14.1, -9.2, -5.8], "r²SCAN+rVV10": [-20.2, -14.2, -10.0], "optB88-vdW": [-11.0, -6.7, -3.6], "RPBE": [-12.6, -8.0, -4.7], "range": [9.2, 7.5, 6.4], "range_without_RPBE": [9.2, 7.5, 6.4]}}, "from_the_gas": {"about": "Of an ideal gas that is trapped at every collision, and then either leaves or takes this step, on 15 sites a nm².", "collisions_per_site_and_s_at_10_Pa": [8400.0, 7600.0, 7000.0], "log10_chance_per_collision": {"rev-vdW-DF2": [-7.5, -6.9, -6.5], "r²SCAN+rVV10": [-7.5, -6.9, -6.5], "optB88-vdW": [-7.7, -7.1, -6.6], "RPBE": [-18.4, -15.9, -14.1], "range": [10.9, 9.0, 7.6], "range_without_RPBE": [0.2, 0.2, 0.1]}}}, "in_rev-vdW-DF2": {"apart": {"Si3H8*": "no bond to the slab", "SiH3SiH2*": "Si to 1 Co and 1 Si (×2); H to 1 Co and 1 Si", "SiH3*": "Si to 1 Co and 3 Si"}, "along_the_path": {"before": {"eV_against_the_top_on_the_structures_mesh": -0.73, "parting_Si5–Si8_Å": 2.35, "bonded": "no bond to the slab"}, "top": {"eV_against_the_top_on_the_structures_mesh": 0.0, "parting_Si5–Si8_Å": 2.58, "bonded": "Si to 1 Si (×2)"}, "after": {"eV_against_the_top_on_the_structures_mesh": -1.65, "parting_Si5–Si8_Å": 3.53, "bonded": "Si to 1 Si; Si to 1 Co and 2 Si"}}, "at_the_top": {"bonds_to_the_slab_Å": {"Si5–Si(s)": [2.57], "Si8–Si(s)": [2.77]}, "own_bonds_Å": {"Si1–H2": 1.5, "Si1–H3": 1.5, "Si1–H4": 1.5, "Si1–Si5": 2.36, "Si5–H6": 1.51, "Si5–H7": 1.5, "Si5–Si8": 2.58, "Si8–H9": 1.51, "Si8–H10": 1.49, "Si8–H11": 1.49}, "bader_charge_e": 0.06, "bader_charges_e": {"Si1": 1.99, "Si5": 1.22, "Si8": 1.95}, "work_function_eV": {"clean": 5.15, "with_it": 4.89}, "largest_move_of_a_slab_atom_Å": 0.15, "wavenumbers_cm-1": "178i 38 44 70 92 113 123 146 230 255 401 419 442 470 489 516 580 653 769 837 860 902 903 910 929 1940 2046 2073 2127 2131 2146 2148 2161", "structure_Å": "Si1 0.00 0.00 3.46; H2 0.76 1.26 3.20; H3 -0.05 -0.24 4.94; H4 -1.39 0.16 2.94; Si5 1.04 -1.82 2.38; H6 0.00 -2.62 1.63; H7 1.65 -2.81 3.33; Si8 3.36 -0.71 2.59; H9 2.92 -0.81 4.03; H10 3.62 0.74 2.37; H11 4.56 -1.59 2.45; Si(s) 2.23 -1.33 0.15"}}, "notes": ["Si3H8* is taken as it lands from the gas, with no full bond from its Si to the slab. A form with one may be much lower, and may be the one in which it lands on another face.", "In RPBE the reactant lies above the free molecule at this structure, so that method's rates here mean little."], "doubts": ["Some of these results are doubtful; see the notes after them."], "notes_on_the_results": {"doubts": ["SiH3SiH2* is 0.34 eV higher in rev-vdW-DF2 in the lowest pose found with no bond past the usual limit."]}, "run_times": ["a search for a fragment's poses with the learned potential PET-MAD (119 atoms): 894 s on 16 vCPUs (AMD EPYC).", "a search for a step's saddles with the learned potential PET-MAD (119 atoms): 3,535 s on 16 vCPUs (AMD EPYC).", "rev-vdW-DF2 search for a saddle and its ends in our DFT code, with the learned potential PET-MAD choosing the steps (119 atoms): 1,005 s on 16 vCPUs (AMD EPYC).", "rev-vdW-DF2 relaxation of a slab in our DFT code (108 atoms): 32 s on 16 vCPUs (AMD EPYC).", "rev-vdW-DF2 single point on a slab in our DFT code, with a search for lower electronic states, 3 runs (108 to 119 atoms): 27 to 447 s each on 16 vCPUs (AMD EPYC).", "r²SCAN+rVV10 single point on a slab in our DFT code, with a search for lower electronic states, 2 runs (108 to 119 atoms): 159 to 287 s each on 16 vCPUs (AMD EPYC).", "optB88-vdW single point on a slab in our DFT code, with a search for lower electronic states, 2 runs (108 to 119 atoms): 43 to 83 s each on 16 vCPUs (AMD EPYC).", "RPBE single point on a slab in our DFT code, with a search for lower electronic states, 2 runs (108 to 119 atoms): 38 to 82 s each on 16 vCPUs (AMD EPYC).", "searches for saddles and their ends with a learned potential, and not DFT (119 atoms): 19 s on one shared H100.", "rev-vdW-DF2 force constants of an adsorbate by finite differences in our DFT code, 2 runs (119 atoms): 610 to 784 s each on 16 vCPUs (AMD EPYC)."]}